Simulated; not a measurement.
{"formula": "Ta2IrB2", "space_group": "Immm", "property": "Mössbauer parameters", "of": {"nucleus": "193Ir"}, "method": {"name": "r²SCAN", "program": "dft", "known_error": "These runs use's own PAW data, which differ from the ground state's."}, "notes": ["Spin–orbit coupling is left out, which can move the gradients at and beside Ta and Ir. In our tests it moved some heavy elements' by next to nothing, and Bi's in Bi₂Se₃ by over half."], "values": {"sites": {"Ir": {"isomer_shift_mm_per_s": 0.9, "quadrupole_splitting_mm_per_s": 1.34, "Vzz_1e21_V_per_m2": 8.29, "asymmetry": 0.56, "Vzz_axis": "along a"}}}, "structure": {"cell": {"a": 3.323, "b": 4.784, "c": 7.506}, "sites": [["Ta", "4i", 0, 0, 0.2961], ["Ir", "2b", 0, 0.5, 0.5], ["B", "4g", 0, 0.3101, 0]], "relaxed_in": "r²SCAN", "starting_structure": "a calculated one from the Alexandria database"}, "ground_state": {"method": "r²SCAN", "program": "dft", "energy_above_hull_meV_per_atom": 58, "magnetic_order": "none"}, "notes_on_the_results": {"notes": ["The parameters are for atoms at rest. Velocities are for the γ ray of 73 keV. The splitting has the sign of eQVzz, for the ground level's tabulated quadrupole moment Q of +751 mb (Stone, IAEA, INDC(NDS)-0833, 2021).", "By Löwdin's projections in the DFT code, Ir's d orbitals hold 7.74 electrons, and dxy + dx²−y² − (dxz + dyz)/2 − dz² is −0.05, with z along the axis of Vzz. These counts move charge from anions to cations, so they compare only between sites with like neighbours, and to about 0.03 electron. A positive imbalance makes Vzz more positive, but uneven p orbitals, which aren't counted, often outweigh it.", "The isomer shift is against Ir metal, from the density at the nucleus by a straight line that is fitted to the measured shifts of 7 sites. So few sites make the known error itself unsure, and five of them are complex ions, which we calculated in salts of our own choice."]}, "run_times": {"this_property": ["r²SCAN single point with electric field gradients (5 atoms, 6,912 k-points): 86 s on 4 vCPUs (Intel Xeon).", "r²SCAN single point with electric field gradients on a coarser k-mesh as a check (5 atoms, 3,200 k-points): 41 s on 4 vCPUs (Intel Xeon).", "r²SCAN single point (5 atoms, 1,536 k-points): 14 s on 4 vCPUs (AMD EPYC).", "Together these used 9.4 vCPU-minutes."]}}